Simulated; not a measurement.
{"formula": "Cd2SiO4", "space_group": "Fddd", "property": "refractive index and optical absorption", "method": {"name": "r²SCAN by independent particles, moved to HSE06's gap, without excitons, local fields, phonons or spin–orbit coupling", "program": "dft", "known_error": "In our tests on 54 crystals with direct gaps over 1.2 eV, it missed the refractive index measured below the gap by 3% on average, while Abbe numbers were about a quarter too high, and absorption near the edge was often only half the measured."}, "notes": ["The onsets share the error of HSE06's gap. In our tests on 31 oxides and halides of Zn, Cd, Ga, In, Ge, Sn or Sb, HSE06's gap was nearly always narrower than the measured one, by 0.55 eV on average.", "The remaining notes are on the crystal's structure and ground state.", "The gap of an oxide of Zn, Cd, In or tetravalent Sn in r²SCAN is often half the real one."], "values": {"refractive_index_at_long_wavelengths": 1.86, "electronic_permittivity": 3.44, "refractive_index_at_589_nm": 1.89, "refractive_index_at_589_nm_by_polarisation": {"along a": 1.88, "along b": 1.86, "along c": 1.92}, "birefringence_at_long_wavelengths": 0.053, "birefringence_at_589_nm": 0.056, "abbe_number": 35, "onset_of_direct_absorption_at_1_per_μm_eV": 4.07, "onset_above_band_gap_eV": 0.86, "onset_of_direct_absorption_at_10_per_μm_eV": 4.95, "direct_absorption_at_589_nm_per_μm": 0, "efficiency_of_an_ideal_solar_cell_0.5_μm_thick_by_direct_absorption_percent": 0.2}, "measured": ["Measured: size of the birefringence 0.014 (at 589 nm)."], "structure": {"origin_choice": 2, "cell": {"a": 6.013, "b": 9.815, "c": 11.871}, "sites": [["Cd", "16f", 0.125, 0.4407, 0.125], ["Si", "8a", 0.125, 0.125, 0.125], ["O", "32h", 0.0306, 0.2709, 0.4488]], "relaxed_in": "r²SCAN", "starting_structure": "a calculated one from the Materials Project"}, "ground_state": {"method": "r²SCAN", "program": "dft", "energy_above_hull_meV_per_atom": 0, "magnetic_order": "none"}, "notes_on_the_results": {"notes": ["Every transition is moved up by 1.02 eV, which makes the least direct gap 3.32 eV, as in HSE06. The band gap in HSE06 is 3.21 eV, and without phonons nothing is absorbed between the two.", "The transition across r²SCAN's least direct gap, at Γ, is forbidden or nearly so: its Kane energy 2|p|²/m is under 0.01 eV. The first transition at that point whose mean Kane energy is 1 eV or more lies 0.78 eV higher.", "Direct absorption that is under 1 per μm, but can still matter in a thick piece, begins at the least direct gap of 3.32 eV.", "Some polarisation reaches 1 per μm at 3.99 eV, and at 4.30 eV all of them do, a spread of 0.30 eV. By axis, it is first reached at 3.99 eV along a, 4.06 eV along b and 4.30 eV along c.", "Up to 10 eV, the mean ε₂, smoothed, has a peak of 3.1 at 9.0 eV."]}, "run_times": {"this_property": ["HSE06 single point with band energies (14 atoms, 63 k-points, bands at 4 k-points): 21 s on 16 vCPUs (AMD EPYC).", "r²SCAN single point with independent-particle optics, 2 runs (14 atoms, 5×5×5 k-mesh): 11 s (1 k-point for the optics, 20 empty bands) and 2.4 min (40 empty bands) on 4 vCPUs (AMD EPYC).", "Together these used 16 vCPU-minutes."]}}